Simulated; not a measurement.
{"formula": "DySe2", "space_group": "P4/nmm", "property": "plasma frequency and Fermi velocity", "method": {"name": "r²SCAN", "program": "Our DFT code and BoltzTraP2 26.3.1", "known_error": "In our tests on 28 metals, its plasma frequencies missed the measured ones by 13% in the median and were mostly too high, most of all in the magnets Fe and FeSn, at 1.7 and 2.6 times the measured."}, "notes": ["BoltzTraP2 interpolated the bands from 2400 irreducible k-points. The sums over the Fermi surface are at 300 K, without spin–orbit coupling. The plasma frequency is Drude's, unscreened. All electrons are taken to have one mean free path λ, which isn't calculated. Correlations that make electrons heavier are left out.", "The remaining notes are on the crystal's structure and ground state.", "A real form can lie above another if it is made at high pressure or temperature. DFT can also misrank two forms, as r²SCAN puts rutile above anatase, and hcp Co above bcc.", "Dy is calculated as trivalent, with its 4f electrons held in the core, so their moment and levels are left out. Its PAW file is pslibrary's, regenerated with an added f projector that was set by agreement with VASP."], "structure": {"origin_choice": 2, "cell": {"a": 4.06, "c": 8.275}, "sites": [["Dy", "2c", 0.25, 0.25, 0.2731], ["Se", "2a", 0.75, 0.25, 0], ["Se", "2c", 0.25, 0.25, 0.6306]], "relaxed_in": "r²SCAN", "starting_structure": "a calculated one from the Materials Project"}, "values": {"plasma_frequency_eV": 5.47, "rms_fermi_velocity_1e5_m_per_s": 14.0, "resistivity_times_mean_free_path_1e-16_ohm_m2": 23.1, "lowest_plasma_frequency_eV": 0.26, "highest_plasma_frequency_eV": 6.69, "resistivity_times_mean_free_path_along_best_axis_1e-16_ohm_m2": 15.4, "resistivity_times_mean_free_path_along_worst_axis_1e-16_ohm_m2": null}, "ground_state": {"method": "r²SCAN", "program": "our DFT code", "energy_above_hull_meV_per_atom": 34, "magnetic_order_without_4f_moments": "none"}, "notes_on_the_results": {"notes": ["The plasma frequency is 6.69 eV in the ab plane and 0.26 along c, with a root mean square of 5.47. On their own k-mesh, these sums have 0.13 states per eV and atom at the Fermi level.", "The resistivity times λ is 15.4 × 10⁻¹⁶ Ω m² in the ab plane and 9400 along c, with a harmonic mean of 23.1. A product of over 999 isn't given as a value, since it is only rough, and the k-mesh's noise can make it far too low.", "The remaining notes are on the crystal's structure and ground state.", "Another structure of this formula, one built by analogy with a form of PmSe₂, in space group P2_1/c, lies 18 meV per atom below the crystal."]}, "run_times": {"this_property": ["Our DFT code, r²SCAN single point with band energies, 2 runs (6 atoms, 384 k-points): 12 s (bands at 65 k-points) and 14 s (bands at 160 k-points) on 4 vCPUs (AMD EPYC).", "Our DFT code, r²SCAN single point with band energies, 7 runs (6 atoms, 384 k-points): from 7 s (bands at 320 k-points) to 29 s (bands at 2,400 k-points) on 16 vCPUs (AMD EPYC), summing to 94 s.", "BoltzTraP2, band interpolation and Boltzmann transport, 5 runs (6 atoms, 2 bands): from 4 s (160 irreducible k-points) to 37 s (2,400 irreducible k-points) on 4 vCPUs (Intel Xeon), summing to 60 s.", "Together these used 31 vCPU-minutes."]}}